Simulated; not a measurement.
{"material": "CdS₀.₆₈₇₅Te₀.₃₁₂₅/Al₀.₃₇₅Ga₀.₆₂₅Sb on GaSb(110)", "family": "junctions between semiconductors of different families", "design": {"substrate": "GaSb", "face": "110", "first": "CdS0.6875Te0.3125", "second": "Al0.375Ga0.625Sb"}, "junction": "CdS₀.₆₈₇₅Te₀.₃₁₂₅/Al₀.₃₇₅Ga₀.₆₂₅Sb on GaSb(110)", "substrate": "GaSb", "face": "110", "method": "VASP. Each layer is strained to the substrate's lattice and relaxed in r²SCAN+rVV10. Its band edges are HSE06's, plus the shift that spin–orbit coupling gives the valence edge in r²SCAN. A superlattice of the two, relaxed in r²SCAN, lines them up. An alloy's conduction edge is the centre of its lowest unfolded valley. Its valence edge comes from the centre of its cell's three top levels, split again by the standard three-band formula, with its parents' calculated splitting under this strain and the cell's own strength of spin–orbit coupling.", "check_against_measurements": {"summary": "Against 14 measured junctions between families, the barrier for holes missed by 0.38 eV on average and by up to 0.75. Ten have germanium or its tin alloy as one side, six of them from one laboratory, and all ten steps came out too large in size. Only two join a III–V to a II–VI, and both came out about 0.2 eV too small. The other two, with silicon and copper chloride, came out 0.6 eV too small, and silicon-rich layers were left out of these rules after that was seen. Ten were measured on (001), where the offset depends on the interface's make-up, and all were calculated on (110). Barriers for electrons missed by 0.34 on average, their changes were no better than predicting none, and the gaps weren't scored.", "properties": {"barrier for holes": {"bar": "missed, with values 0.38 eV off on average against a bar of 0.34, though its error in a change is 0.17 where predicting no change has 0.49", "least_change_taken_as_resolved": "0.65 eV"}}, "failed": {"barrier for electrons": "an error in a change of 0.34 eV, against a bar of 0.17 and 0.33 for predicting no change"}}, "limits": "The atoms are at rest and the interfaces abrupt. Each layer is taken as coherent and uniform, whether or not it could be grown so. This method's gaps are mostly too small, by up to about 0.3 eV in cubic III–V compounds, 0.5 in cubic II–VI ones and 0.9 in ZnO, so it can close a narrow gap that is really open. Real interfaces between families mix and dope each other, which is left out. Against the centre of the top levels in cells of 256 atoms, in r²SCAN without spin–orbit coupling, an alloy's valence edge was mostly within 0.04 eV, but up to 0.12 too low in alloys of very unlike anions, whose highest, partly localised level lay up to 0.18 above it. The small cell also mixes the valleys, so the conduction edge can lie 0.3 eV above the cell's lowest level, and is then uncertain by about 0.1.", "definition": "A barrier is the step in energy that a carrier meets in passing from the first layer into the second, as the mean of the superlattice's two interfaces. For electrons it is the second layer's conduction edge less the first's, and for holes the first layer's valence edge less the second's.", "barriers_eV": {"HSE06": {"electrons": 0.935, "holes": -1.069}, "HSE06 with spin–orbit coupling": {"electrons": 0.935, "holes": -1.145}}, "alignment_as_calculated": "of type II, with electrons in the first layer and holes in the second, whose edges lie 0.11 eV apart (within the method's error of touching)", "first_layer": {"material": "CdS0.6875Te0.3125", "cell": "one special quasirandom structure of 32 atoms", "unstrained_a_by_Vegards_law_A": 6.071, "mean_strain_in_plane_percent": 0.63, "strain_along_growth_axis_percent": -0.71, "mean_tensile_stress_in_plane_GPa": 0.6, "mean_bond_lengths_A": {"Cd–S": 2.568, "Cd–Te": 2.794}, "band_gap_eV": {"HSE06": 1.393, "HSE06 with spin–orbit coupling": 1.258}, "HSE06_valleys_above_conduction_edge_eV": {"Γ": [0.0], "L": [1.66, 1.66, 1.74, 1.74], "X": [2.21, 2.22, 2.2], "Δ": [2.32, 2.32, 2.32]}, "splitting_of_top_two_valence_bands_from_its_parents_under_this_strain_eV": 0.037, "small_cells_own_highest_level_above_the_valence_edge_eV": 0.11, "structure_before_relaxing": {"cell_A": [[8.639, 0.0, 0.0], [0.0, 12.218, 0.0], [0.0, 0.0, 8.554]], "symbols": ["Cd", "S", "Cd", "S", "Cd", "Te", "Cd", "S", "Cd", "S", "Cd", "S", "Cd", "S", "Cd", "Te", "Cd", "S", "Cd", "S", "Cd", "S", "Cd", "S", "Cd", "S", "Cd", "Te", "Cd", "Te", "Cd", "Te"], "positions_A": [[0.0, 0.0, 1.069], [0.0, 1.527, 3.208], [2.16, 3.054, 3.208], [2.16, 4.582, 1.069], [0.0, 0.0, 5.346], [0.0, 1.527, 7.484], [2.16, 3.054, 7.484], [2.16, 4.582, 5.346], [0.0, 6.109, 1.069], [0.0, 7.636, 3.208], [2.16, 9.164, 3.208], [2.16, 10.691, 1.069], [0.0, 6.109, 5.346], [0.0, 7.636, 7.484], [2.16, 9.164, 7.484], [2.16, 10.691, 5.346], [4.32, 0.0, 1.069], [4.32, 1.527, 3.208], [6.48, 3.054, 3.208], [6.48, 4.582, 1.069], [4.32, 0.0, 5.346], [4.32, 1.527, 7.484], [6.48, 3.054, 7.484], [6.48, 4.582, 5.346], [4.32, 6.109, 1.069], [4.32, 7.636, 3.208], [6.48, 9.164, 3.208], [6.48, 10.691, 1.069], [4.32, 6.109, 5.346], [4.32, 7.636, 7.484], [6.48, 9.164, 7.484], [6.48, 10.691, 5.346]]}, "structure_after_relaxing": {"cell_A": [[8.639, 0.0, 0.0], [0.0, 12.218, 0.0], [0.0, 0.0, 8.525]], "symbols": ["Cd", "S", "Cd", "S", "Cd", "Te", "Cd", "S", "Cd", "S", "Cd", "S", "Cd", "S", "Cd", "Te", "Cd", "S", "Cd", "S", "Cd", "S", "Cd", "S", "Cd", "S", "Cd", "Te", "Cd", "Te", "Cd", "Te"], "positions_A": [[0.152, 0.008, 1.231], [0.016, 1.7, 3.138], [2.153, 3.092, 3.196], [2.149, 4.59, 1.123], [-0.011, 0.177, 5.147], [0.013, 1.669, 7.495], [2.287, 3.28, 7.456], [2.15, 4.591, 5.268], [0.002, 6.008, 1.078], [0.032, 7.497, 3.177], [2.165, 8.977, 3.071], [2.184, 10.693, 1.136], [0.016, 6.042, 5.314], [0.059, 7.468, 7.479], [2.002, 9.161, 7.616], [2.173, 10.696, 5.285], [4.179, 0.142, 1.067], [4.298, 1.673, 3.164], [6.482, 3.061, 3.181], [6.492, 4.589, 1.122], [4.306, 0.302, 5.344], [4.293, 1.693, 7.503], [6.339, 3.243, 7.469], [6.491, 4.588, 5.27], [4.322, 5.914, 1.213], [4.281, 7.513, 3.173], [6.47, 8.823, 3.187], [6.462, 10.703, 1.118], [4.311, 5.948, 5.17], [4.289, 7.524, 7.472], [6.668, 8.993, 7.461], [6.446, 10.696, 5.272]]}}, "second_layer": {"material": "Al0.375Ga0.625Sb", "cell": "one special quasirandom structure of 32 atoms", "unstrained_a_by_Vegards_law_A": 6.13, "mean_strain_in_plane_percent": -0.34, "strain_along_growth_axis_percent": 0.25, "mean_tensile_stress_in_plane_GPa": -0.5, "mean_bond_lengths_A": {"Al–Sb": 2.659, "Ga–Sb": 2.645}, "band_gap_eV": {"HSE06": 1.258, "HSE06 with spin–orbit coupling": 1.047}, "HSE06_valleys_above_conduction_edge_eV": {"L": [0.06, 0.06, 0.0, 0.0], "Γ": [0.01], "Δ": [0.21, 0.21, 0.19], "X": [0.31, 0.31, 0.28]}, "splitting_of_top_two_valence_bands_from_its_parents_under_this_strain_eV": 0.029, "small_cells_own_highest_level_above_the_valence_edge_eV": -0.002, "structure_before_relaxing": {"cell_A": [[8.639, 0.0, 0.0], [0.0, 12.218, 0.0], [0.0, 0.0, 8.687]], "symbols": ["Al", "Sb", "Al", "Sb", "Ga", "Sb", "Al", "Sb", "Al", "Sb", "Ga", "Sb", "Al", "Sb", "Ga", "Sb", "Ga", "Sb", "Ga", "Sb", "Ga", "Sb", "Ga", "Sb", "Al", "Sb", "Ga", "Sb", "Ga", "Sb", "Ga", "Sb"], "positions_A": [[0.0, 0.0, 1.086], [0.0, 1.527, 3.258], [2.16, 3.054, 3.258], [2.16, 4.582, 1.086], [0.0, 0.0, 5.429], [0.0, 1.527, 7.601], [2.16, 3.054, 7.601], [2.16, 4.582, 5.429], [0.0, 6.109, 1.086], [0.0, 7.636, 3.258], [2.16, 9.164, 3.258], [2.16, 10.691, 1.086], [0.0, 6.109, 5.429], [0.0, 7.636, 7.601], [2.16, 9.164, 7.601], [2.16, 10.691, 5.429], [4.32, 0.0, 1.086], [4.32, 1.527, 3.258], [6.48, 3.054, 3.258], [6.48, 4.582, 1.086], [4.32, 0.0, 5.429], [4.32, 1.527, 7.601], [6.48, 3.054, 7.601], [6.48, 4.582, 5.429], [4.32, 6.109, 1.086], [4.32, 7.636, 3.258], [6.48, 9.164, 3.258], [6.48, 10.691, 1.086], [4.32, 6.109, 5.429], [4.32, 7.636, 7.601], [6.48, 9.164, 7.601], [6.48, 10.691, 5.429]]}, "structure_after_relaxing": {"cell_A": [[8.639, 0.0, 0.0], [0.0, 12.218, 0.0], [0.0, 0.0, 8.691]], "symbols": ["Al", "Sb", "Al", "Sb", "Ga", "Sb", "Al", "Sb", "Al", "Sb", "Ga", "Sb", "Al", "Sb", "Ga", "Sb", "Ga", "Sb", "Ga", "Sb", "Ga", "Sb", "Ga", "Sb", "Al", "Sb", "Ga", "Sb", "Ga", "Sb", "Ga", "Sb"], "positions_A": [[-0.007, -0.005, 1.086], [-0.009, 1.519, 3.27], [2.164, 3.051, 3.264], [2.16, 4.579, 1.086], [-0.006, -0.006, 5.433], [-0.009, 1.52, 7.594], [2.164, 3.051, 7.599], [2.171, 4.591, 5.432], [-0.004, 6.12, 1.085], [-0.002, 7.655, 3.258], [2.165, 9.175, 3.263], [2.17, 10.684, 1.086], [-0.002, 6.123, 5.43], [-0.002, 7.655, 7.603], [2.165, 9.175, 7.598], [2.161, 10.695, 5.431], [4.326, -0.008, 1.089], [4.328, 1.508, 3.262], [6.474, 3.047, 3.263], [6.479, 4.564, 1.086], [4.326, -0.007, 5.434], [4.328, 1.508, 7.606], [6.474, 3.047, 7.598], [6.47, 4.575, 5.431], [4.323, 6.117, 1.086], [4.322, 7.643, 3.27], [6.474, 9.174, 3.263], [6.469, 10.676, 1.086], [4.325, 6.12, 5.433], [4.322, 7.644, 7.594], [6.474, 9.174, 7.598], [6.479, 10.688, 5.431]]}}, "superlattice_before_relaxing": {"cell_A": [[8.639, 0.0, 0.0], [0.0, 12.218, 0.0], [0.0, 0.0, 34.431]], "symbols": ["Cd", "S", "Cd", "S", "Cd", "Te", "Cd", "S", "Cd", "S", "Cd", "S", "Cd", "S", "Cd", "Te", "Cd", "S", "Cd", "S", "Cd", "S", "Cd", "S", "Cd", "S", "Cd", "Te", "Cd", "Te", "Cd", "Te", "Cd", "S", "Cd", "S", "Cd", "Te", "Cd", "S", "Cd", "S", "Cd", "S", "Cd", "S", "Cd", "Te", "Cd", "S", "Cd", "S", "Cd", "S", "Cd", "S", "Cd", "S", "Cd", "Te", "Cd", "Te", "Cd", "Te", "Al", "Sb", "Al", "Sb", "Ga", "Sb", "Al", "Sb", "Al", "Sb", "Ga", "Sb", "Al", "Sb", "Ga", "Sb", "Ga", "Sb", "Ga", "Sb", "Ga", "Sb", "Ga", "Sb", "Al", "Sb", "Ga", "Sb", "Ga", "Sb", "Ga", "Sb", "Al", "Sb", "Al", "Sb", "Ga", "Sb", "Al", "Sb", "Al", "Sb", "Ga", "Sb", "Al", "Sb", "Ga", "Sb", "Ga", "Sb", "Ga", "Sb", "Ga", "Sb", "Ga", "Sb", "Al", "Sb", "Ga", "Sb", "Ga", "Sb", "Ga", "Sb"], "positions_A": [[0.152, 0.008, 1.231], [0.016, 1.7, 3.138], [2.153, 3.092, 3.196], [2.149, 4.59, 1.123], [8.629, 0.177, 5.147], [0.013, 1.669, 7.495], [2.287, 3.28, 7.456], [2.15, 4.591, 5.268], [0.002, 6.008, 1.078], [0.032, 7.497, 3.177], [2.165, 8.977, 3.071], [2.184, 10.693, 1.136], [0.016, 6.042, 5.314], [0.059, 7.468, 7.479], [2.002, 9.161, 7.616], [2.173, 10.696, 5.285], [4.179, 0.142, 1.067], [4.298, 1.673, 3.164], [6.482, 3.061, 3.181], [6.492, 4.589, 1.122], [4.306, 0.302, 5.344], [4.293, 1.693, 7.503], [6.339, 3.243, 7.469], [6.491, 4.588, 5.27], [4.322, 5.914, 1.213], [4.281, 7.513, 3.173], [6.47, 8.823, 3.187], [6.462, 10.703, 1.118], [4.311, 5.948, 5.17], [4.289, 7.524, 7.472], [6.668, 8.993, 7.461], [6.446, 10.696, 5.272], [0.152, 0.008, 9.755], [0.016, 1.7, 11.663], [2.153, 3.092, 11.721], [2.149, 4.59, 9.648], [8.629, 0.177, 13.671], [0.013, 1.669, 16.02], [2.287, 3.28, 15.981], [2.15, 4.591, 13.792], [0.002, 6.008, 9.603], [0.032, 7.497, 11.701], [2.165, 8.977, 11.595], [2.184, 10.693, 9.661], [0.016, 6.042, 13.839], [0.059, 7.468, 16.004], [2.002, 9.161, 16.141], [2.173, 10.696, 13.81], [4.179, 0.142, 9.591], [4.298, 1.673, 11.689], [6.482, 3.061, 11.706], [6.492, 4.589, 9.647], [4.306, 0.302, 13.869], [4.293, 1.693, 16.028], [6.339, 3.243, 15.994], [6.491, 4.588, 13.794], [4.322, 5.914, 9.738], [4.281, 7.513, 11.698], [6.47, 8.823, 11.712], [6.462, 10.703, 9.643], [4.311, 5.948, 13.695], [4.289, 7.524, 15.997], [6.668, 8.993, 15.985], [6.446, 10.696, 13.797], [8.633, 12.213, 18.136], [8.63, 1.519, 20.32], [2.164, 3.051, 20.314], [2.16, 4.579, 18.136], [8.634, 12.212, 22.482], [8.63, 1.52, 24.643], [2.164, 3.051, 24.649], [2.171, 4.591, 22.481], [8.636, 6.12, 18.135], [8.637, 7.655, 20.308], [2.165, 9.175, 20.313], [2.17, 10.684, 18.135], [8.637, 6.123, 22.48], [8.637, 7.655, 24.652], [2.165, 9.175, 24.648], [2.161, 10.695, 22.481], [4.326, 12.21, 18.138], [4.328, 1.508, 20.311], [6.474, 3.047, 20.313], [6.479, 4.564, 18.135], [4.326, 12.211, 22.484], [4.328, 1.508, 24.655], [6.474, 3.047, 24.648], [6.47, 4.575, 22.48], [4.323, 6.117, 18.136], [4.322, 7.643, 20.319], [6.474, 9.174, 20.313], [6.469, 10.676, 18.135], [4.325, 6.12, 22.482], [4.322, 7.644, 24.644], [6.474, 9.174, 24.648], [6.479, 10.688, 22.481], [8.633, 12.213, 26.827], [8.63, 1.519, 29.011], [2.164, 3.051, 29.004], [2.16, 4.579, 26.826], [8.634, 12.212, 31.173], [8.63, 1.52, 33.334], [2.164, 3.051, 33.339], [2.171, 4.591, 31.172], [8.636, 6.12, 26.825], [8.637, 7.655, 28.998], [2.165, 9.175, 29.003], [2.17, 10.684, 26.826], [8.637, 6.123, 31.171], [8.637, 7.655, 33.343], [2.165, 9.175, 33.339], [2.161, 10.695, 31.171], [4.326, 12.21, 26.829], [4.328, 1.508, 29.002], [6.474, 3.047, 29.004], [6.479, 4.564, 26.826], [4.326, 12.211, 31.174], [4.328, 1.508, 33.346], [6.474, 3.047, 33.338], [6.47, 4.575, 31.171], [4.323, 6.117, 26.826], [4.322, 7.643, 29.01], [6.474, 9.174, 29.003], [6.469, 10.676, 26.826], [4.325, 6.12, 31.173], [4.322, 7.644, 33.334], [6.474, 9.174, 33.338], [6.479, 10.688, 31.171]]}, "superlattice_after_relaxing": {"cell_A": [[8.639, 0.0, 0.0], [0.0, 12.218, 0.0], [0.0, 0.0, 34.431]], "symbols": ["Cd", "S", "Cd", "S", "Cd", "Te", "Cd", "S", "Cd", "S", "Cd", "S", "Cd", "S", "Cd", "Te", "Cd", "S", "Cd", "S", "Cd", "S", "Cd", "S", "Cd", "S", "Cd", "Te", "Cd", "Te", "Cd", "Te", "Cd", "S", "Cd", "S", "Cd", "Te", "Cd", "S", "Cd", "S", "Cd", "S", "Cd", "S", "Cd", "Te", "Cd", "S", "Cd", "S", "Cd", "S", "Cd", "S", "Cd", "S", "Cd", "Te", "Cd", "Te", "Cd", "Te", "Al", "Sb", "Al", "Sb", "Ga", "Sb", "Al", "Sb", "Al", "Sb", "Ga", "Sb", "Al", "Sb", "Ga", "Sb", "Ga", "Sb", "Ga", "Sb", "Ga", "Sb", "Ga", "Sb", "Al", "Sb", "Ga", "Sb", "Ga", "Sb", "Ga", "Sb", "Al", "Sb", "Al", "Sb", "Ga", "Sb", "Al", "Sb", "Al", "Sb", "Ga", "Sb", "Al", "Sb", "Ga", "Sb", "Ga", "Sb", "Ga", "Sb", "Ga", "Sb", "Ga", "Sb", "Al", "Sb", "Ga", "Sb", "Ga", "Sb", "Ga", "Sb"], "positions_A": [[0.162, -0.071, 1.036], [0.021, 1.516, 3.077], [2.158, 2.904, 3.144], [2.159, 4.436, 1.012], [8.633, -0.028, 5.076], [0.015, 1.438, 7.446], [2.282, 3.061, 7.411], [2.152, 4.387, 5.226], [-0.029, 5.923, 1.008], [0.034, 7.258, 3.21], [2.162, 8.723, 2.964], [2.172, 10.485, 1.038], [0.014, 5.826, 5.341], [0.056, 7.279, 7.476], [2.007, 8.969, 7.517], [2.177, 10.48, 5.166], [4.17, -0.037, 1.146], [4.299, 1.498, 3.24], [6.479, 2.873, 3.125], [6.483, 4.401, 1.018], [4.305, 0.084, 5.383], [4.294, 1.481, 7.52], [6.348, 3.023, 7.419], [6.491, 4.38, 5.228], [4.352, 5.894, 0.919], [4.282, 7.256, 3.084], [6.473, 8.572, 3.105], [6.477, 10.539, 1.096], [4.314, 5.747, 5.124], [4.297, 7.327, 7.424], [6.67, 8.816, 7.398], [6.446, 10.483, 5.18], [0.152, -0.195, 9.73], [0.023, 1.493, 11.649], [2.161, 2.898, 11.677], [2.153, 4.385, 9.599], [8.625, -0.058, 13.642], [-0.004, 1.507, 15.979], [2.336, 3.103, 16.01], [2.158, 4.375, 13.771], [0.002, 5.804, 9.59], [0.038, 7.271, 11.703], [2.169, 8.752, 11.51], [2.18, 10.479, 9.584], [0.009, 5.801, 13.836], [0.003, 7.358, 16.0], [1.991, 9.05, 16.129], [2.171, 10.472, 13.712], [4.182, -0.08, 9.595], [4.298, 1.46, 11.686], [6.479, 2.85, 11.641], [6.492, 4.381, 9.59], [4.313, 0.051, 13.846], [4.325, 1.437, 16.03], [6.305, 3.125, 15.991], [6.484, 4.375, 13.728], [4.325, 5.722, 9.696], [4.281, 7.284, 11.69], [6.474, 8.599, 11.692], [6.468, 10.482, 9.621], [4.314, 5.743, 13.718], [4.326, 7.45, 15.975], [6.662, 9.04, 16.183], [6.454, 10.462, 13.785], [8.638, 12.366, 18.241], [8.636, 1.719, 20.378], [2.157, 3.252, 20.372], [2.147, 4.752, 18.205], [8.634, 12.413, 22.537], [8.631, 1.735, 24.683], [2.16, 3.269, 24.703], [2.167, 4.797, 22.529], [8.636, 6.285, 18.038], [8.636, 7.864, 20.227], [2.161, 9.399, 20.389], [2.16, 10.862, 18.195], [8.636, 6.334, 22.432], [8.636, 7.843, 24.639], [2.165, 9.367, 24.72], [2.159, 10.898, 22.56], [4.321, 12.388, 18.066], [4.327, 1.712, 20.262], [6.485, 3.243, 20.376], [6.485, 4.744, 18.213], [4.323, 12.42, 22.465], [4.32, 1.719, 24.656], [6.47, 3.258, 24.708], [6.471, 4.78, 22.533], [4.317, 6.216, 18.29], [4.319, 7.872, 20.365], [6.474, 9.397, 20.398], [6.478, 10.866, 18.22], [4.324, 6.322, 22.503], [4.319, 7.831, 24.674], [6.47, 9.36, 24.702], [6.478, 10.894, 22.558], [8.631, 12.416, 26.852], [8.626, 1.719, 29.029], [2.16, 3.242, 29.073], [2.155, 4.778, 26.893], [8.642, 12.442, 31.199], [8.67, 1.713, 33.363], [2.164, 3.276, 33.46], [2.172, 4.775, 31.247], [8.632, 6.321, 26.828], [8.629, 7.854, 29.006], [2.162, 9.371, 29.082], [2.166, 10.884, 26.895], [8.651, 6.312, 31.17], [8.663, 7.776, 33.368], [2.167, 9.331, 33.404], [2.159, 10.904, 31.259], [4.323, 12.415, 26.836], [4.325, 1.705, 29.021], [6.469, 3.249, 29.092], [6.478, 4.762, 26.898], [4.317, 12.441, 31.217], [4.286, 1.694, 33.411], [6.473, 3.169, 33.426], [6.47, 4.772, 31.275], [4.321, 6.308, 26.849], [4.323, 7.846, 29.014], [6.47, 9.386, 29.037], [6.469, 10.88, 26.86], [4.313, 6.311, 31.152], [4.306, 7.774, 33.323], [6.483, 9.238, 33.231], [6.481, 10.911, 31.199]]}, "run_times": ["r²SCAN+rVV10 relaxation of a strained layer in VASP, 2 runs (32 atoms): 977 to 1,993 s each on 16 vCPUs (AMD EPYC).", "r²SCAN and HSE06 levels of a strained layer in VASP, 2 runs (32 atoms): 1,336 to 2,171 s each on 16 vCPUs (AMD EPYC).", "r²SCAN levels of a strained layer, without and with spin–orbit coupling, in VASP, 2 runs (32 atoms): 556 to 780 s each on 16 vCPUs (AMD EPYC).", "r²SCAN relaxation of the superlattice in VASP, 2 runs (128 atoms): 4,073 to 4,210 s each on 60 vCPUs (Intel Xeon)."]}